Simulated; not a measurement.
{"formula": "Mg4Pt2Ga3", "space_group": "C2/m", "property": "optical response and colour of a metal", "method": {"name": "r²SCAN", "program": "dft", "known_error": "In our tests on 21 metals, its reflectance near 633 nm missed the measured one by 4 percentage points in the median, but by 19 to 28 in copper, TiN and AuAl₂, and in an earlier test by 38 in VN."}, "notes": ["The spectrum is that of independent particles, without local fields or spin–orbit coupling. The free electrons' damping isn't calculated, but taken as 0.1 eV. The transitions between bands are smeared by 0.1 eV, and their lifetimes, which would smooth peaks and dips, are left out.", "A reflectance is a flat surface's at normal incidence, and the colour is that of its mirror reflection in daylight. They and ε are means over polarisations. The film is free-standing and has that mean ε, and the sunlight is AM1.5G. The sphere is far smaller than the wavelength, and a value for a range is a mean over photon energy.", "The lowest plasmon is taken as the first energy at which ε₁ rises through zero with an ε₂ under 2, or under 5 if that zero is sharp. The strongest peak of energy loss can lie far higher. Over 8 eV ε₁ often grazes zero, so the plasmon can be many eV wide, and another zero could have counted. Its energy hasn't been tested against measurement."], "structure": {"cell": {"a": 13.825, "b": 4.242, "c": 5.515, "beta": 98.18}, "sites": [["Mg", "4i", 0.2134, 0, 0.1802], ["Mg", "4i", 0.4142, 0, 0.6286], ["Pt", "4i", 0.4023, 0, 0.1098], ["Ga", "2a", 0, 0, 0], ["Ga", "4i", 0.1439, 0, 0.6672]], "relaxed_in": "r²SCAN", "starting_structure": "a calculated one from the Alexandria database"}, "values": {"unscreened_plasma_energy_of_free_electrons_eV": 4.77, "least_unscreened_plasma_energy_over_polarisations_eV": 3.91, "polarisation_of_plasmon_and_onset": "in the direction in which the crystal conducts best", "lowest_plasmon_eV": 14.74, "interband_onset_eV": null, "reflectance_percent": {"450 nm": 56, "550 nm": 63, "633 nm": 64, "650 nm": 64}, "permittivity_at_633_nm": {"ε1": -8.0, "ε2": 20}, "interband_ε2": {"0.5 eV": 64, "0.75 eV": 59, "1 eV": 42, "1.25 eV": 33, "1.5 eV": 26, "2 eV": 19, "3 eV": 12, "5 eV": 6.0}, "plasmonic_quality_−ε1/ε2_at_633_nm": 0.4, "colour_CIELAB": {"L*": 83, "a*": -1, "b*": 5, "C*": 6}, "sunlight_absorbed_by_an_opaque_piece_percent": 35, "daylight_through_a_10_nm_film_percent": 24, "width_of_hyperbolic_range_eV": 0.0, "absorption_of_a_small_sphere_in_water_um2_per_um3": {"400 to 700 nm": 18, "700 to 1350 nm": 4.4}, "mean_interband_ε2_from_800_to_2500_nm": 44}, "ground_state": {"method": "r²SCAN", "program": "dft", "energy_above_hull_meV_per_atom": 68, "magnetic_order": "none"}, "notes_on_the_results": {"notes": ["The free electrons' plasma energy is 4.77 eV (5.5 along b, 4.7 at 43° from c and 3.9 at 35° from a). The plasmon is given for light polarised in the direction in which the crystal conducts best. With the transitions between bands, the lowest plasmon lies at 14.74 eV, where that polarisation's ε₁ rises through zero and ε₂, with the free electrons' part, is 0.61.", "Up to 8 eV, the mean ε₂ of the transitions between bands has a local peak of 68 at 0.6 eV. For light polarised in the direction in which the crystal conducts best, the ε₂ of the transitions between bands is already over 1 at 0.3 eV, the lowest energy that is looked at, so no onset is given. A clear window, in which it stays under 1 just above the plasmon, is looked for only where the plasmon lies under 5 eV.", "At 633 nm, by axis, ε is −12 + 15i at 41° from c, −11 + 23i along b and −0.82 + 22i at 33° from a. Depending on the polarisation, the reflectance runs from 57 to 68%, a contrast of 11 points.", "The absorption of a small sphere of it in water has no strong, clear peak between 0.5 and 5 eV, but rises to 86 μm² per μm³ by 5 eV. The sphere's plasmon needs ε₁ near −3.5 and a small ε₂."]}, "run_times": {"this_property": ["r²SCAN single point with independent-particle optics (9 atoms, 405 k-points, 117 bands, k·p interpolation between the k-points): 94 s on 4 vCPUs (AMD EPYC)."]}}